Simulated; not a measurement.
{"formula": "MgP4", "space_group": "P2_1/c", "property": "shifts of the vibrations at Γ with pressure", "method": {"name": "harmonic modes at Γ, from force constants by perturbation theory in r²SCAN, in cells with 2% less and more volume, with the shape and atoms relaxed", "program": "The DFT code, with our own scripts for the modes and their slopes", "known_error": "In our tests on 14 insulators without moments, half of 62 measured slopes, all under 10 cm⁻¹ per GPa, were met within 0.4, and nine in ten within 1.1."}, "notes": ["A Grüneisen parameter is −d ln ν/d ln V, and a slope is that times the frequency over the bulk modulus, both at zero pressure and 0 K.", "In our tests, two codes' Grüneisen parameters differed by up to 0.15 for lines above 170 cm⁻¹, and mostly by up to 0.4 for those from 90 to 150, and none under 90 was compared. For a line near 90 cm⁻¹ that pressure softens fast, they were −5.9 and −4.4.", "Polar modes are taken at their transverse frequencies.", "The cell's angles change too, so the axes' changes needn't add up to the volume's."], "structure": {"cell": {"a": 5.176, "b": 5.104, "c": 7.56, "beta": 98.76}, "sites": [["Mg", "2a", 0, 0, 0], ["P", "4e", 0.2536, 0.206, 0.7536], ["P", "4e", 0.3975, 0.6086, 0.0994]], "relaxed_in": "r²SCAN", "starting_structure": "a measured one from the Crystallography Open Database"}, "values": {"highest_mode_slope_cm-1_per_GPa": 4.4, "highest_mode_gruneisen_parameter": 0.56, "least_gruneisen_parameter_of_modes_from_50_cm-1": 0.32, "modes": [{"frequency_cm-1": 127, "symmetry": "Au", "allowed_in": "infrared", "gruneisen_parameter": 2.5, "slope_cm-1_per_GPa": 5.1, "kinetic_energy_and_motion": "Mg 83%, P 17%"}, {"frequency_cm-1": 131, "symmetry": "Bu", "allowed_in": "infrared", "gruneisen_parameter": 2.1, "slope_cm-1_per_GPa": 4.4, "kinetic_energy_and_motion": "Mg 82%, P 18%"}, {"frequency_cm-1": 160, "symmetry": "Au", "allowed_in": "infrared", "gruneisen_parameter": 0.4, "slope_cm-1_per_GPa": 1.1, "kinetic_energy_and_motion": "P 67%, Mg 33%"}, {"frequency_cm-1": 163, "symmetry": "Ag", "allowed_in": "Raman", "gruneisen_parameter": 0.4, "slope_cm-1_per_GPa": 1.1, "kinetic_energy_and_motion": "P 100%"}, {"frequency_cm-1": 164, "symmetry": "Bg", "allowed_in": "Raman", "gruneisen_parameter": 0.7, "slope_cm-1_per_GPa": 1.9, "kinetic_energy_and_motion": "P 100%"}, {"frequency_cm-1": 170, "symmetry": "Au", "allowed_in": "infrared", "gruneisen_parameter": 0.88, "slope_cm-1_per_GPa": 2.4, "kinetic_energy_and_motion": "P 88%"}, {"frequency_cm-1": 174, "symmetry": "Bu", "allowed_in": "infrared", "gruneisen_parameter": 0.32, "slope_cm-1_per_GPa": 0.9, "kinetic_energy_and_motion": "P 62%, Mg 38%"}, {"frequency_cm-1": 201, "symmetry": "Au", "allowed_in": "infrared", "gruneisen_parameter": 0.82, "slope_cm-1_per_GPa": 2.6, "kinetic_energy_and_motion": "P 57%, Mg 43%"}, {"frequency_cm-1": 220, "symmetry": "Ag", "allowed_in": "Raman", "gruneisen_parameter": 0.72, "slope_cm-1_per_GPa": 2.5, "kinetic_energy_and_motion": "P 100%"}, {"frequency_cm-1": 238, "symmetry": "Bu", "allowed_in": "infrared", "gruneisen_parameter": 1.45, "slope_cm-1_per_GPa": 5.5, "kinetic_energy_and_motion": "P 65%, Mg 35%"}, {"frequency_cm-1": 250, "symmetry": "Bg", "allowed_in": "Raman", "gruneisen_parameter": 0.34, "slope_cm-1_per_GPa": 1.4, "kinetic_energy_and_motion": "P 100%"}, {"frequency_cm-1": 281, "symmetry": "Ag", "allowed_in": "Raman", "gruneisen_parameter": 0.49, "slope_cm-1_per_GPa": 2.2, "kinetic_energy_and_motion": "P 100%"}, {"frequency_cm-1": 286, "symmetry": "Bg", "allowed_in": "Raman", "gruneisen_parameter": 0.89, "slope_cm-1_per_GPa": 4.1, "kinetic_energy_and_motion": "P 100%"}, {"frequency_cm-1": 304, "symmetry": "Bu", "allowed_in": "infrared", "gruneisen_parameter": 1.37, "slope_cm-1_per_GPa": 6.6, "kinetic_energy_and_motion": "Mg 64%, P 36%"}, {"frequency_cm-1": 314, "symmetry": "Au", "allowed_in": "infrared", "gruneisen_parameter": 1.23, "slope_cm-1_per_GPa": 6.1, "kinetic_energy_and_motion": "Mg 55%, P 45%"}, {"frequency_cm-1": 323, "symmetry": "Au", "allowed_in": "infrared", "gruneisen_parameter": 1.74, "slope_cm-1_per_GPa": 9.0, "kinetic_energy_and_motion": "Mg 53%, P 47%"}, {"frequency_cm-1": 349, "symmetry": "Bu", "allowed_in": "infrared", "gruneisen_parameter": 1.62, "slope_cm-1_per_GPa": 9.0, "kinetic_energy_and_motion": "P 55%, Mg 45%"}, {"frequency_cm-1": 396, "symmetry": "Ag", "allowed_in": "Raman", "gruneisen_parameter": 0.76, "slope_cm-1_per_GPa": 4.8, "kinetic_energy_and_motion": "P 100%; stretches P–P"}, {"frequency_cm-1": 406, "symmetry": "Au", "allowed_in": "infrared", "gruneisen_parameter": 0.96, "slope_cm-1_per_GPa": 6.2, "kinetic_energy_and_motion": "P 95%; stretches P–P"}, {"frequency_cm-1": 420, "symmetry": "Ag", "allowed_in": "Raman", "gruneisen_parameter": 0.67, "slope_cm-1_per_GPa": 4.5, "kinetic_energy_and_motion": "P 100%; stretches P–P"}, {"frequency_cm-1": 426, "symmetry": "Bg", "allowed_in": "Raman", "gruneisen_parameter": 0.63, "slope_cm-1_per_GPa": 4.3, "kinetic_energy_and_motion": "P 100%; stretches P–P"}, {"frequency_cm-1": 448, "symmetry": "Bg", "allowed_in": "Raman", "gruneisen_parameter": 0.69, "slope_cm-1_per_GPa": 4.9, "kinetic_energy_and_motion": "P 100%; stretches P–P"}, {"frequency_cm-1": 452, "symmetry": "Bu", "allowed_in": "infrared", "gruneisen_parameter": 0.72, "slope_cm-1_per_GPa": 5.2, "kinetic_energy_and_motion": "P 98%; stretches P–P"}, {"frequency_cm-1": 466, "symmetry": "Bu", "allowed_in": "infrared", "gruneisen_parameter": 0.71, "slope_cm-1_per_GPa": 5.3, "kinetic_energy_and_motion": "P 99%; stretches P–P"}, {"frequency_cm-1": 469, "symmetry": "Au", "allowed_in": "infrared", "gruneisen_parameter": 0.87, "slope_cm-1_per_GPa": 6.5, "kinetic_energy_and_motion": "P 100%; stretches P–P"}, {"frequency_cm-1": 475, "symmetry": "Ag", "allowed_in": "Raman", "gruneisen_parameter": 0.82, "slope_cm-1_per_GPa": 6.2, "kinetic_energy_and_motion": "P 100%; stretches P–P"}, {"frequency_cm-1": 490, "symmetry": "Bg", "allowed_in": "Raman", "gruneisen_parameter": 0.56, "slope_cm-1_per_GPa": 4.4, "kinetic_energy_and_motion": "P 100%; stretches P–P"}], "bulk_modulus_GPa": 63, "percent_change_of_axes_for_1_percent_of_volume": {"a": 0.39, "b": 0.34, "c": 0.26}}, "ground_state": {"method": "r²SCAN", "program": "dft", "energy_above_hull_meV_per_atom": 0, "magnetic_order": "none"}, "notes_on_the_results": {"notes": ["A separate calculation of its harmonic spectrum, by frozen waves, found no imaginary mode at its own wavevectors.", "The remaining notes are on the crystal's structure and ground state.", "At its size, the gap in r²SCAN is typically 20 to 40% too narrow, by our tests, and can be under half the real one."]}, "run_times": {"this_property": ["r²SCAN relaxation in a fixed cell, 7 runs (10 atoms, 200 k-points): from 5 s (1 step) to 16 s (4 steps) on 16 vCPUs (AMD EPYC), summing to 74 s.", "r²SCAN DFPT Γ-point phonons with their ground state, 3 runs (10 atoms, 120 k-points): 20 to 24 s each on 16 vCPUs (AMD EPYC), summing to 64 s.", "Together these used 37 vCPU-minutes."]}}